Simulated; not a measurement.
{"formula": "C28H24N8O10Zn", "space_group": "P-1", "property": "Bader charges", "method": {"name": "r²SCAN+rVV10, with Bader's analysis of the density", "program": "our DFT code", "known_error": "In our tests on over 100 crystals, our DFT code's and VASP's mean charges of an element differed by 0.01 e in the median, and by about 0.3 e at most, in perchlorates, where our DFT code's match a calculation with all the electrons."}, "notes": ["Sites are numbered by element in the order of the structure's list, and are given only where an element's atoms differ by 0.05 e or more.", "A Bader charge is not an oxidation state: in a salt it's usually smaller, and in an alloy it also counts how the atoms share the space.", "Our own script averages the atoms' charges, and gives any maximum of the density on a bond between two like atoms of a non-metal or metalloid to those atoms.", "The remaining notes are on the crystal's structure and ground state.", "In a crystal of molecules, the gap in r²SCAN+rVV10 was typically 35 to 45% narrower than by G₀W₀ in our tests."], "values": {"mean_charges_e": {"Zn": 1.37, "C": 0.52, "O": -1.26, "N": -1.32, "H": 0.31}, "charges_of_unlike_sites_e": {"C1": -0.02, "C2": -0.01, "C3": -0.02, "C4": 0.48, "C5": -0.01, "C6": -0.05, "C7": 0.39, "C8": 1.1, "C9": 0.47, "C10": -0.03, "C11": 1.11, "C12": 1.69, "C13": 0.39, "C14": 1.72, "N1": -1.28, "N2": -1.29, "N3": -1.35, "N4": -1.36, "H1": 0.07, "H2": 0.11, "H3": 0.07, "H4": 0.07, "H5": 0.07, "H6": 0.65, "H7": 0.1, "H8": 0.63, "H9": 0.54, "H10": 0.17, "H11": 0.54, "H12": 0.66}, "mean_basin_volumes_Å3": {"Zn": 9.3, "C": 9.0, "O": 16.7, "N": 13.6, "H": 4.2}}, "structure": {"cell": {"a": 8.053, "b": 9.716, "c": 10.215, "alpha": 63.43, "beta": 65.44, "gamma": 83.8}, "sites": [["Zn", "1a", 0, 0, 0], ["C", "2i", 0.0244, 0.3099, 0.4852], ["C", "2i", 0.0381, 0.5476, 0.5225], ["C", "2i", 0.056, 0.7771, 0.5528], ["C", "2i", 0.1004, 0.6468, 0.0173], ["C", "2i", 0.1755, 0.4972, 0.5777], ["C", "2i", 0.1999, 0.7296, 0.6015], ["C", "2i", 0.222, 0.5501, 0.0663], ["C", "2i", 0.2245, 0.7557, 0.102], ["C", "2i", 0.2319, 0.0855, 0.1595], ["C", "2i", 0.2568, 0.5813, 0.6198], ["C", "2i", 0.2601, 0.8728, 0.1386], ["C", "2i", 0.2749, 0.8497, 0.6236], ["C", "2i", 0.3677, 0.0153, 0.2074], ["C", "2i", 0.3927, 0.4953, 0.6877], ["O", "2i", 0.1995, 0.9694, 0.6092], ["O", "2i", 0.2424, 0.0883, 0.7831], ["O", "2i", 0.3945, 0.3538, 0.7256], ["O", "2i", 0.4202, 0.8285, 0.6539], ["O", "2i", 0.4996, 0.5655, 0.7063], ["N", "2i", 0.1027, 0.7747, 0.04], ["N", "2i", 0.1659, -0.0038, 0.1165], ["N", "2i", 0.3003, 0.6211, 0.1194], ["N", "2i", 0.3839, 0.8808, 0.1924], ["H", "2i", 0.0141, 0.6327, 0.9661], ["H", "2i", 0.0081, 0.888, 0.5423], ["H", "2i", 0.1344, 0.2633, 0.5219], ["H", "2i", 0.1756, 0.1917, 0.1574], ["H", "2i", 0.2245, 0.3865, 0.5894], ["H", "2i", 0.2417, 0.0627, 0.7001], ["H", "2i", 0.2615, 0.4406, 0.0666], ["H", "2i", 0.2824, 0.1967, 0.7402], ["H", "2i", 0.384, 0.569, 0.1785], ["H", "2i", 0.4521, 0.0481, 0.2496], ["H", "2i", 0.4699, 0.7971, 0.2206], ["H", "2i", 0.461, 0.7179, 0.6732]], "relaxed_in": "r²SCAN+rVV10", "starting_structure": "a measured one from the Crystallography Open Database"}, "ground_state": {"method": "r²SCAN+rVV10", "program": "our DFT code", "energy_above_hull_meV_per_atom": 178, "magnetic_order": "none"}, "notes_on_the_results": {"notes": ["The remaining notes are on the crystal's structure and ground state.", "Its volume ends 8% smaller than in the measured structure from which it began. The calculation leaves out thermal and zero-point expansion."]}, "run_times": {"this_property": ["Our DFT code, r²SCAN+rVV10 single point with Bader charges (71 atoms, 80 k-points): 91 s on 16 vCPUs (Intel Xeon)."]}}